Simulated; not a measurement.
{"formula": "Sc3SiC", "space_group": "P4/mbm", "property": "optical response and colour of a metal", "method": {"name": "r²SCAN", "program": "dft", "known_error": "In our tests on 21 metals, its reflectance near 633 nm missed the measured one by 4 percentage points in the median, but by 19 to 28 in copper, TiN and AuAl₂, and in an earlier test by 38 in VN."}, "notes": ["The spectrum is that of independent particles, without local fields or spin–orbit coupling. The free electrons' damping isn't calculated, but taken as 0.1 eV. The transitions between bands are smeared by 0.1 eV, and their lifetimes, which would smooth peaks and dips, are left out.", "A reflectance is a flat surface's at normal incidence, and the colour is that of its mirror reflection in daylight. They and ε are means over polarisations. The film is free-standing and has that mean ε, and the sunlight is AM1.5G. The sphere is far smaller than the wavelength, and a value for a range is a mean over photon energy. The dip is the lowest clear local minimum from 390 to 750 nm, and its place is only rough.", "The lowest plasmon is taken as the first energy at which ε₁ rises through zero with an ε₂ under 2, or under 5 if that zero is sharp. The strongest peak of energy loss can lie far higher. Over 8 eV ε₁ often grazes zero, so the plasmon can be many eV wide, and another zero could have counted. Its energy hasn't been tested against measurement."], "values": {"unscreened_plasma_energy_of_free_electrons_eV": 2.98, "least_unscreened_plasma_energy_over_polarisations_eV": 2.91, "polarisation_of_plasmon_and_onset": "none, as they are those of the mean ε", "lowest_plasmon_eV": 15.53, "interband_onset_eV": null, "reflectance_percent": {"450 nm": 40, "550 nm": 44, "633 nm": 45, "650 nm": 44}, "permittivity_at_633_nm": {"ε1": 8.7, "ε2": 16}, "dip_in_reflectance": {"wavelength_nm": 430, "reflectance_percent": 40}, "interband_ε2": {"0.5 eV": 1.0, "0.75 eV": 4.1, "1 eV": 9.6, "1.25 eV": 17, "1.5 eV": 20, "2 eV": 16, "3 eV": 14, "5 eV": 8.0}, "colour_CIELAB": {"L*": 72, "a*": -1, "b*": 4, "C*": 4}, "sunlight_absorbed_by_an_opaque_piece_percent": 55, "daylight_through_a_10_nm_film_percent": 29, "width_of_hyperbolic_range_eV": 0.0, "absorption_of_a_small_sphere_in_water_um2_per_um3": {"400 to 700 nm": 12, "700 to 1350 nm": 4.2}, "mean_interband_ε2_from_800_to_2500_nm": 11}, "structure": {"cell": {"a": 6.243, "c": 4.43}, "sites": [["Sc", "2a", 0, 0, 0], ["Sc", "4h", 0.2306, 0.7306, 0.5], ["Si", "2d", 0, 0.5, 0], ["C", "2b", 0, 0, 0.5]], "relaxed_in": "r²SCAN", "starting_structure": "a calculated one from the Alexandria database"}, "ground_state": {"method": "r²SCAN", "program": "dft", "energy_above_hull_meV_per_atom": 0, "magnetic_order": "none"}, "notes_on_the_results": {"notes": ["The free electrons' plasma energy is 2.98 eV (2.9 across c and 3.1 along c). The mean ε₁ first rises through zero at 0.61 eV, but with an ε₂ of 5.7 that is too damped to count as a plasmon. The lowest zero that is sharp, or has little loss, is the plasmon at 15.53 eV.", "Up to 8 eV, the mean ε₂ of the transitions between bands has local peaks of 20 at 1.5 eV, 18 at 3.5 eV and 5.3 at 6.6 eV. It is already over 1 at 0.3 eV, the lowest energy that is looked at, so no onset is given. A clear window, in which it stays under 1 just above the plasmon, is looked for only where the plasmon lies under 5 eV.", "Between 0.5 and 5 eV, a small sphere of it in water absorbs with its most prominent peak at 0.58 eV, where its cross-section for each volume is 9.5 μm² per μm³ and ε is −1.8 + 5.7i for the polarisation that absorbs most. By 5 eV that cross-section has risen further, to 65. The sphere's plasmon needs ε₁ near −3.5 and a small ε₂.", "From 4.04 eV to 4.27 eV, ε₁ is negative for one polarisation and positive for another. But to count as hyperbolic it has to be larger in size than ε₂ in both, and no such range is 0.05 eV wide. Within that stretch it comes nearest at 4.22 eV, where ε is −0.78 + 13i across c and 0.80 + 12i along c."]}, "run_times": {"this_property": ["r²SCAN single point with independent-particle optics (10 atoms, 350 k-points, 175-point k-mesh for the optics, 124 bands, k·p interpolation between the k-points): 51 s on 4 vCPUs (AMD EPYC)."]}}